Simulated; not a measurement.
{"formula": "BiAuCl6", "space_group": "P-1", "property": "orbital make-up of the electronic states", "method": {"name": "r²SCAN+rVV10, with Löwdin's projections of the states", "program": "our DFT code", "known_error": "In our tests on 61 crystals, our DFT code and VASP agreed within 0.05 eV on a centre and 1 point on a share nine times in ten, but another choice of orbitals often changes a share by 10 to 60% of itself, and typically moves a centre by 0.1 eV, or by 0.3 for an early metal's d and 0.7 for a metal's p."}, "notes": ["Our DFT code projects the states on free atoms' orbitals, made orthogonal by Löwdin's method, and our own script averages over energy, so counts and shares are approximate.", "A shell's centre is the mean energy of the middle 80% of its filled states, over all its element's atoms, and its marks are the means around their 10% and 90% points. Its count includes its share of the bonds, so a formally empty shell has one too.", "Energies are from the valence-band top, and states are counted down to −12 eV, or −17 for Bi 6s, Bi 6p and Cl 3p. A shell may have gaps between its marks, so its centre is a mean and needn't be a level. Weight in a distant band can pull a mark far out, and the centre too.", "The shares of the highest filled and the lowest empty state are means over any states that are degenerate with them. Those within 0.3 eV can differ, since a flatter band nearby can outweigh that state.", "The rest of the states lies in shells that aren't named, such as most elements' outer s, or in no orbital, as between the atoms. Most metals' empty p shells aren't projected on, so their neighbours' counts and shares take in part of that weight.", "These states are calculated without spin–orbit coupling, which would split Au 5d and Bi 6p.", "The remaining notes are on the crystal's structure and ground state.", "In our tests on compounds of Rh, Ir, Pd, Pt or Au with oxygen or a halogen, the gap in r²SCAN+rVV10 was typically 30 to 50% narrower than HSE06's, which may itself be too wide."], "values": {"filled_shells": {"Bi 6s": {"electrons_per_atom": 2.0, "centre_eV": -8.73, "lower_mark_eV": -12.1, "upper_mark_eV": -2.1}, "Bi 6p": {"electrons_per_atom": 1.8, "centre_eV": null, "lower_mark_eV": null, "upper_mark_eV": -1.8}, "Au 5d": {"electrons_per_atom": 9.0, "centre_eV": -3.62, "lower_mark_eV": -5.4, "upper_mark_eV": -1.0}, "Cl 3p": {"electrons_per_atom": 5.4, "centre_eV": -1.65, "lower_mark_eV": -4.3, "upper_mark_eV": -0.3}}, "shares_within_0.3_eV_of_the_valence_band_top_percent": {"Cl 3p": 87, "Au 5d": 9, "Bi 6s": 3, "the rest": 1}, "shares_within_0.3_eV_of_the_conduction_band_bottom_percent": {"Cl 3p": 64, "Au 5d": 31, "Bi 6p": 1, "the rest": 4}, "shares_of_the_highest_filled_state_percent": {"Cl 3p": 87, "Au 5d": 8, "Bi 6s": 4}, "shares_of_the_lowest_empty_state_percent": {"Cl 3p": 61, "Au 5d": 31, "Bi 6p": 3, "the rest": 5}}, "structure": {"cell": {"a": 6.869, "b": 10.105, "c": 13.688, "alpha": 105.51, "beta": 94.56, "gamma": 109.81}, "sites": [["Bi", "2i", 0.0259, 0.6866, 0.1297], ["Bi", "2i", 0.4069, 0.0737, 0.3791], ["Au", "1a", 0, 0, 0], ["Au", "1h", 0.5, 0.5, 0.5], ["Au", "2i", 0.2987, 0.6358, 0.7672], ["Cl", "2i", 0.0114, 0.942, 0.2754], ["Cl", "2i", 0.0472, 0.4661, 0.2176], ["Cl", "2i", 0.2249, 0.2857, 0.4896], ["Cl", "2i", 0.2427, 0.9522, 0.5146], ["Cl", "2i", 0.246, 0.9024, 0.0342], ["Cl", "2i", 0.2575, 0.1995, 0.9767], ["Cl", "2i", 0.2503, 0.8445, 0.7537], ["Cl", "2i", 0.2688, 0.5657, 0.0206], ["Cl", "2i", 0.2714, 0.6209, 0.4983], ["Cl", "2i", 0.342, 0.4218, 0.7739], ["Cl", "2i", 0.3564, 0.2619, 0.2473], ["Cl", "2i", 0.4086, 0.8145, 0.261]], "relaxed_in": "r²SCAN+rVV10", "starting_structure": "a measured one from the Crystallography Open Database"}, "ground_state": {"method": "r²SCAN+rVV10", "program": "our DFT code", "energy_above_hull_meV_per_atom": 0, "magnetic_order": "none"}, "notes_on_the_results": {"notes": ["Part of Bi 6p lies far down, among the s bands, which pull its lower mark down to −14.2 eV, and can pull its centre too, which comes out at −4.35 eV, so neither is given as a value."]}, "run_times": {"this_property": ["Our DFT code, r²SCAN+rVV10 single point with density of states (32 atoms, 36 k-points, 270-point k-mesh for the density of states): 3.3 min on 16 vCPUs (AMD EPYC)."]}}